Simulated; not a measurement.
{"formula": "NaCaNbO4", "space_group": "Cmcm", "property": "relaxed structure and formation energy", "method": {"name": "r²SCAN", "program": "dft", "known_error": "On oxides and halides in our tests, it missed measured formation enthalpies by 0.07 eV per atom and volumes by 1% on average. Its competing phases and elements may have used any of our builds. Put on one zero, their energies agreed within 0.13 meV per atom in nine of ten, but about one magnetic run in fifty ended in another state."}, "notes": ["A learned potential took the relaxation's first steps, and DFT finished it. No distortion of lower symmetry was looked for, except any that an order of spins or orbitals brings, so the crystal may be unstable against one.", "The hull is built from a list of measured and predicted phases of these elements, in the same method. Most of those were relaxed by a learned potential and then loosely by DFT, which in a few left the potential's cell as it was.", "In our tests the cohesive energies of 22 transition metals missed by 0.4 eV per atom on average, and a compound carries its elements' errors in proportion.", "A label such as O1 counts that element's sites, in the structure's order.", "The formation energy is relative to bcc Na, fcc Ca, bcc Nb and O₂ molecules.", "Our list of phases has no other structure of this formula, so none was compared.", "In a wide-gap oxide of Ti, V, Nb, Ta, Mo or W, the gap in r²SCAN is typically 0 to 15% below the measured edge of absorption, by our tests."], "values": {"formation_energy_eV_per_atom": -2.885, "energy_above_hull_meV_per_atom": 40, "cohesive_energy_eV_per_atom": 5.88, "band_gap_eV": 4.73, "gap_is_direct": false, "least_direct_gap_eV": 4.86, "density_g_per_cm3": 3.47, "volume_Å3_per_atom": 15.05, "magnetic_order": "none", "dimensions_of_bonding": 3, "is_polar": false, "nearest_neighbours_Å": {"Nb–O": 1.83, "Na–O": 2.24, "Ca–O": 2.32}, "neighbours": {"Na": "4 O (2 at 2.24 and 2 at 2.49 Å) [NaO₄, with angles of 74, 107 and 138°]", "Ca": "6 O (2 at 2.32 and 4 at 2.40 Å) [CaO₆ octahedron, angles 82 to 98°]", "Nb": "4 O (2 at 1.83 and 2 at 1.88 Å) [NbO₄ tetrahedron]", "O1": "1 Nb at 1.83 Å, 1 Na at 2.24 Å and 1 Ca at 2.32 Å", "O2": "1 Nb at 1.88 Å, 2 Ca at 2.40 Å and 1 Na at 2.49 Å"}, "shortest_distances_of_other_pairs_Å": {"Na–Nb": 3.12, "Ca–Ca": 3.57, "Na–Ca": 3.58, "Ca–Nb": 3.82}, "lowest_mixture_of_other_formulas": [{"formula": "Na3NbO4", "space_group": "C2/m", "share_of_atoms": 0.381, "formation_energy_eV_per_atom": -2.438, "structure_is_from": "the Materials Project"}, {"formula": "Ca4Nb2O9", "space_group": "P2_1/c", "share_of_atoms": 0.357, "formation_energy_eV_per_atom": -3.243, "structure_is_from": "the Materials Project"}, {"formula": "Ca2Nb2O7", "space_group": "P2_1", "share_of_atoms": 0.262, "formation_energy_eV_per_atom": -3.2, "structure_is_from": "the Materials Project"}], "energy_above_that_mixture_meV_per_atom": 40}, "structure": {"cell": {"a": 6.149, "b": 9.592, "c": 7.144}, "sites": [["Na", "4c", 0, 0.3229, 0.25], ["Ca", "4a", 0, 0, 0], ["Nb", "4c", 0, 0.6484, 0.25], ["O", "8f", 0, 0.2396, 0.5434], ["O", "8g", 0.2436, 0.53, 0.25]], "relaxed_in": "r²SCAN", "before_relaxation": {"source": "a calculated one from the Open Quantum Materials Database", "space_group": "Cmcm", "cell": {"a": 6.083, "b": 9.512, "c": 7.149}, "sites": [["Na", "4c", 0, 0.3204, 0.25], ["Ca", "4a", 0, 0, 0], ["Nb", "4c", 0, 0.6467, 0.25], ["O", "8f", 0, 0.2399, 0.5407], ["O", "8g", 0.2474, 0.5253, 0.25]]}}, "notes_on_the_results": {"notes": ["Through its 4 O, Na shares an edge with 1 Nb, and corners with 6 Ca and 2 Nb. Through its 6 O, Ca shares edges with 2 Ca, and corners with 6 Na and 6 Nb. Through its 4 O, Nb shares an edge with 1 Na, and corners with 2 Na and 6 Ca.", "No moments survive from a start with parallel spins.", "The band gap is indirect, from the zone-boundary point k = (0, 1, 0) to Γ. The least direct gap lies at Γ. Here k is in the reciprocal axes of the conventional cell."]}, "run_times": {"relaxation_and_ground_state": ["The learned potential PET-MAD, first guess at the structure, which DFT may not use (14 atoms): 19 s on 4 vCPUs (AMD EPYC).", "r²SCAN single point, 2 runs (14 atoms): 11 s (48 k-points, spin-polarised) and 15 s (192 k-points) on 4 vCPUs (Intel Xeon).", "r²SCAN relaxation (14 atoms, 48 k-points, 6 steps): 19 s on 4 vCPUs (Intel Xeon).", "r²SCAN single point with band energies, 2 runs (14 atoms, 48 k-points): 8 s (bands at 8 k-points) and 20 s (bands at 63 k-points) on 4 vCPUs (Intel Xeon).", "Together these used 6.1 vCPU-minutes."]}}